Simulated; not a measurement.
{"formula": "Zr5NiPb3", "space_group": "P6_3/mcm", "property": "relaxed structure and formation energy", "method": {"name": "r²SCAN", "program": "our DFT code", "known_error": "On alloys and other crystals with few anions or none in our tests, it missed measured formation enthalpies by 0.05 eV per atom and volumes by 1.5% on average. Its competing phases and elements may have used any of our builds. Put on one zero, their energies agreed within 0.13 meV per atom in nine of ten, but about one magnetic run in fifty ended in another state."}, "notes": ["A learned potential took the relaxation's first steps, and DFT finished it. No distortion of lower symmetry was looked for, except any that an order of spins or orbitals brings, so the crystal may be unstable against one.", "The values with spin–orbit coupling rest on a further run, with no atom moved. All the others leave it out. In our tests on six compounds, our DFT code and VASP differed by 0.01 eV per atom on average in the coupling's effect on the formation energy.", "The hull is built from a list of measured and predicted phases of these elements, in the same method. Most of those were relaxed by a learned potential and then loosely by DFT, which in a few left the potential's cell as it was.", "In our tests the cohesive energies of 22 transition metals missed by 0.4 eV per atom on average, and a compound carries its elements' errors in proportion.", "Without spin–orbit coupling, which lowers free atoms of Tl, Pb, Bi and Po, the cohesive energy is too high.", "The states at the Fermi level are averaged over about 0.1 eV.", "A label such as Zr1 counts that element's sites, in the structure's order.", "The formation energy is relative to ω-Zr (lower in r²SCAN than its usual form), ferromagnetic fcc Ni and fcc Pb.", "Our list of phases has no other structure of this formula, so none was compared."], "structure": {"cell": {"a": 8.744, "c": 5.922}, "sites": [["Zr", "4d", "1/3", "2/3", 0], ["Zr", "6g", 0.2461, 0, 0.25], ["Ni", "2b", 0, 0, 0], ["Pb", "6g", 0.6073, 0, 0.25]], "relaxed_in": "r²SCAN", "before_relaxation": {"source": "a calculated one from the Open Quantum Materials Database", "space_group": "P6_3/mcm", "cell": {"a": 8.778, "c": 5.946}, "sites": [["Zr", "4d", "1/3", "2/3", 0], ["Zr", "6g", 0.2485, 0, 0.25], ["Ni", "2b", 0, 0, 0], ["Pb", "6g", 0.6076, 0, 0.25]]}}, "values": {"formation_energy_eV_per_atom": -0.418, "energy_above_hull_meV_per_atom": 0, "cohesive_energy_eV_per_atom": 5.04, "band_gap_eV": 0.0, "states_at_fermi_level_per_eV_per_atom": 0.84, "unenhanced_sommerfeld_coefficient_mJ_per_K2_per_mol_of_atoms": 1.98, "density_g_per_cm3": 9.63, "volume_Å3_per_atom": 21.78, "magnetic_order": "none", "formation_energy_with_spin_orbit_eV_per_atom": -0.429, "band_gap_with_spin_orbit_eV": 0.0, "states_at_fermi_level_with_spin_orbit_per_eV_per_atom": 0.84, "dimensions_of_bonding": 3, "is_polar": false, "nearest_neighbours_Å": {"Zr–Ni": 2.61, "Zr–Zr": 2.96, "Zr–Pb": 3.01}, "neighbours": {"Zr1": "8 Zr (2 at 2.96 and 6 at 3.67 Å) and 6 Pb at 3.07 Å", "Zr2": "2 Ni at 2.61 Å (69° apart), 5 Pb (2 at 3.01, 1 at 3.16 and 2 at 3.23 Å) and 10 Zr (4 at 3.66, 4 at 3.67 and 2 at 3.73 Å)", "Ni": "6 Zr at 2.61 Å and 2 Ni at 2.96 Å", "Pb": "9 Zr at 3.01 to 3.23 Å and 2 Pb at 3.51 Å"}, "shortest_distances_of_other_pairs_Å": {"Ni–Pb": 3.74}, "lowest_mixture_of_other_formulas": [{"formula": "Zr5Pb3", "space_group": "P6_3/mcm", "share_of_atoms": 0.711, "formation_energy_eV_per_atom": -0.376, "structure_is_from": "the Materials Project"}, {"formula": "ZrNiPb", "space_group": "F-43m", "share_of_atoms": 0.2, "formation_energy_eV_per_atom": -0.499, "structure_is_by_analogy": true}, {"formula": "ZrNi", "space_group": "Cmcm", "share_of_atoms": 0.089, "formation_energy_eV_per_atom": -0.456, "structure_is_from": "the Materials Project"}], "energy_above_that_mixture_meV_per_atom": -10}, "notes_on_the_results": {"notes": ["The relaxed crystal is itself among the listed phases, one from OQMD.", "No lower state came from starting with parallel or opposed spins."]}, "run_times": {"relaxation_and_ground_state": ["Our DFT code, r²SCAN single point, 7 runs (18 atoms): from 16 s (96 k-points, light settings) to 38 s (96 k-points, spin-polarised, light settings) on 4 vCPUs (AMD EPYC), summing to 3.5 min.", "Our DFT code, r²SCAN single point, 4 runs (18 atoms): from 13 s (324 k-points) to 18 s (96 k-points, spin-polarised, light settings) on 16 vCPUs (AMD EPYC), summing to 65 s.", "Our DFT code, r²SCAN relaxation, 2 runs (18 atoms): 15 s (175 k-points, 5 steps) and 21 s (324 k-points, 4 steps) on 16 vCPUs (AMD EPYC).", "Our DFT code, r²SCAN single point with band energies (18 atoms, 175 k-points, bands at 78 k-points): 19 s on 16 vCPUs (AMD EPYC).", "Our DFT code, r²SCAN single point with density of states (18 atoms, 80 k-points, 640-point k-mesh for the density of states): 15 s on 16 vCPUs (AMD EPYC).", "Our DFT code, r²SCAN+SOC single point with density of states (18 atoms, 80 k-points, 640-point k-mesh for the density of states): 43 s on 16 vCPUs (AMD EPYC).", "Together these used 62 vCPU-minutes."]}}